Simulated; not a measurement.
{"formula": "SrCrMnP2", "space_group": "I-4m2", "property": "orbital make-up of the electronic states", "method": {"name": "r²SCAN, with Löwdin's projections of the states", "program": "our DFT code", "known_error": "In our tests on 61 crystals, our DFT code and VASP agreed within 0.05 eV on a centre and 1 point on a share nine times in ten, but another choice of orbitals often changes a share by 10 to 60% of itself, and typically moves a centre by 0.1 eV, or by 0.3 for an early metal's d and 0.7 for a metal's p."}, "notes": ["Our DFT code projects the states on free atoms' orbitals, made orthogonal by Löwdin's method, and our own script averages over energy, so counts and shares are approximate.", "A shell's centre is the mean energy of the middle 80% of its filled states, over all its element's atoms, and its marks are the means around their 10% and 90% points. Its count includes its share of the bonds, so a formally empty shell has one too.", "Energies are from the Fermi level, and states are counted down to −12 eV, or −17 for Cr 3d and P 3p. A shell may have gaps between its marks, so its centre is a mean and needn't be a level. Weight in a distant band can pull a mark far out, and the centre too.", "Densities of states are of both spins, and are converged to about 5%, except beside narrow peaks and in dips. Those at the Fermi level are averaged over about 0.1 eV, so beside a steep edge they take in its tail.", "The rest of the states lies in shells that aren't named, such as most elements' outer s, or in no orbital, as between the atoms. Most metals' empty p shells aren't projected on, so their neighbours' counts and shares take in part of that weight.", "The empty d shell of Sr is projected on for the shares, and not for the counts.", "The d shell of Sr is wide enough to take in part of the neighbours' states, so its weight at the Fermi level can be too high.", "The remaining notes are on the crystal's structure and ground state.", "r²SCAN can give a metal moments that are too large, or that the real one lacks, and can choose the wrong order."], "structure": {"cell": {"a": 4.006, "c": 12.001}, "sites": [["Sr", "2a", 0, 0, 0], ["Cr", "2c", 0, 0.5, 0.25], ["Mn", "2d", 0, 0.5, 0.75], ["P", "4e", 0, 0, 0.3605]], "relaxed_in": "r²SCAN", "starting_structure": "a calculated one from the Alexandria database"}, "values": {"filled_shells": {"Cr 3d": {"electrons_per_atom": 5.1, "centre_eV": -2.31, "lower_mark_eV": -4.8, "upper_mark_eV": -0.7}, "Mn 3d": {"electrons_per_atom": 5.7, "centre_eV": -3.16, "lower_mark_eV": -4.8, "upper_mark_eV": -1.1}, "P 3p": {"electrons_per_atom": 4.3, "centre_eV": -3.6, "lower_mark_eV": -5.3, "upper_mark_eV": -1.3}}, "states_at_the_fermi_level_per_eV_per_atom": 0.24, "mean_states_per_eV_per_atom_in_ranges_from_the_fermi_level": {"−1.5 to 0 eV": 0.51, "−0.3 to 0 eV": 0.23, "0 to 0.3 eV": 0.33, "0 to 1.5 eV": 0.54}, "shares_at_the_fermi_level_percent": {"Cr 3d": 40, "P 3p": 30, "Mn 3d": 19, "Sr 4d": 5, "the rest": 6}, "states_at_the_fermi_level_per_eV_per_atom_of_its_element": {"Sr 4d": 0.064, "Cr 3d": 0.48, "Mn 3d": 0.23, "P 3p": 0.18}}, "ground_state": {"method": "r²SCAN", "program": "our DFT code", "energy_above_hull_meV_per_atom": 0, "magnetic_order": "antiferromagnetic"}, "notes_on_the_results": {"notes": ["Within 1.5 eV of the Fermi level the density of states, per eV and atom and averaged over about 0.1 eV, is highest (1.15) at +1.05 eV. It stays above half of that from +0.83 to +1.33 eV. Within 1.5 eV of the Fermi level it is lowest (0.091) at +0.60 eV."]}, "run_times": {"this_property": ["Our DFT code, r²SCAN single point with density of states, 2 runs (10 atoms, 243 k-points, 1,536-point k-mesh for the density of states, spin-polarised): 64 to 65 s each on 16 vCPUs (AMD EPYC).", "Of these, the runs added for the analysis of the shells (methods run: r²SCAN) used 17 vCPU-minutes.", "Of these, the runs added for the analysis of the Fermi level (methods run: r²SCAN) used 17 vCPU-minutes.", "A calculation may also rest on runs that weren't added for it."]}}